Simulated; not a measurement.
{"material": "amorphous Al₅₀B₄₅Zr₅ oxide", "nominal_atomic_percent": {"Al": 19.8, "B": 17.82, "O": 60.4, "Zr": 1.98}, "how_its_cells_were_made": "The learned potential PET-MAD-S 1.6 cooled 6 melts of about 101 atoms (starting temperature 3100 to 3600 K) at 85 to 100 K/ps, with its pressure corrected to DFT's, to 45% of their starting temperature, and then to 300 K in a few ps. VASP, in r²SCAN+rVV10 without spin, then relaxed each glass's atoms and volume at 0 K. Springs kept the hot anions from pairing. So fast a quench leaves more disorder than a real glass has, and the composition may really crystallise or unmix.", "cell": "Number 5 of 6. One cell's values scatter about the glass's.", "atoms_in_the_cell": {"Al": 20, "B": 18, "O": 61, "Zr": 2}, "structure": {"method": "A learned potential's quench, last relaxed in r²SCAN+rVV10 by our DFT code.", "cubic_cell_side_angstrom": 10.251, "positions_angstrom": {"Al": [[5.39, 5.0, 1.05], [10.01, 7.68, 6.81], [8.19, 0.2, 0.25], [1.78, 3.23, 8.98], [1.22, 1.86, 6.01], [5.19, 1.26, 4.08], [0.47, 6.42, 9.68], [7.8, 5.01, 9.09], [5.89, 5.18, 6.8], [8.95, 2.28, 8.38], [2.27, 8.44, 1.47], [8.05, 10.11, 3.64], [4.77, 7.99, 8.04], [8.34, 5.4, 5.77], [3.35, 5.67, 8.68], [3.26, 0.66, 8.09], [6.92, 6.63, 3.73], [0.23, 10.2, 2.28], [0.81, 0.2, 9.71], [0.9, 4.78, 6.97]], "B": [[3.81, 7.67, 3.74], [5.21, 9.89, 6.49], [4.49, 3.02, 8.0], [6.81, 2.62, 0.01], [2.08, 4.01, 4.45], [4.93, 8.8, 0.5], [9.32, 6.21, 2.8], [2.5, 0.25, 3.72], [2.67, 6.18, 5.31], [5.94, 9.05, 2.97], [8.65, 2.88, 4.38], [0.37, 9.94, 5.15], [1.45, 2.27, 0.9], [1.91, 8.32, 8.47], [4.4, 3.64, 3.62], [7.49, 8.88, 6.44], [0.11, 3.96, 2.99], [8.49, 0.99, 5.97]], "O": [[5.49, 8.34, 9.59], [1.5, 6.86, 0.78], [0.63, 7.75, 8.42], [4.81, 8.57, 3.72], [3.4, 3.51, 4.57], [0.84, 1.57, 1.83], [7.56, 5.17, 7.4], [6.32, 6.09, 2.2], [1.94, 9.69, 8.55], [0.64, 8.78, 5.86], [8.21, 1.59, 4.57], [8.65, 6.12, 4.01], [1.69, 0.54, 4.85], [5.28, 0.68, 5.72], [8.17, 8.84, 9.89], [1.87, 1.62, 9.94], [3.42, 3.83, 8.49], [0.16, 3.31, 8.02], [7.9, 9.91, 5.63], [3.0, 7.55, 8.56], [5.52, 2.93, 3.75], [8.61, 3.74, 5.39], [6.51, 5.77, 9.97], [2.13, 1.79, 7.45], [3.62, 0.89, 3.46], [1.24, 3.58, 5.59], [2.4, 5.77, 6.56], [9.52, 0.95, 9.45], [6.89, 1.28, 0.05], [8.71, 0.12, 1.93], [4.84, 6.26, 7.71], [9.87, 9.82, 3.94], [1.43, 3.59, 3.2], [8.05, 1.6, 7.1], [6.53, 5.85, 5.26], [1.92, 9.55, 2.9], [5.34, 3.59, 7.14], [1.47, 5.23, 8.77], [9.02, 7.15, 1.91], [5.89, 8.75, 1.52], [9.94, 5.95, 6.45], [10.0, 0.82, 6.01], [6.28, 0.19, 3.21], [5.91, 3.39, 0.61], [0.05, 5.25, 2.49], [7.16, 8.37, 3.51], [7.88, 3.27, 9.46], [4.11, 9.56, 7.29], [6.12, 8.83, 6.77], [9.27, 3.2, 3.18], [8.28, 7.9, 6.86], [4.55, 1.74, 8.46], [3.14, 7.24, 2.62], [2.1, 5.48, 4.25], [1.6, 3.63, 0.64], [3.79, 5.53, 0.27], [3.64, 9.15, 0.64], [0.79, 9.34, 0.77], [3.5, 7.22, 5.02], [9.06, 6.02, 9.72], [4.19, 4.48, 2.52]], "Zr": [[7.44, 7.36, 0.61], [2.4, 5.32, 1.89]]}}, "density": {"method": "The volume that VASP's r²SCAN+rVV10 gave after the learned potential's quench.", "known_error": "It was 4% from the measured density (root mean square) in 45 oxide glasses and dense films.", "g_per_cm3": 2.92}, "thermal_conductivity": {"method": "Calculated by the harmonic theory of Allen and Feldman, in r²SCAN+rVV10 without spin, by our plane-wave PAW DFT code. That relaxed the cell's atoms again at its volume, to 0.003 eV/Å, and found its force constants by perturbation theory, at 500 eV and Γ. They were interpolated to 4×4×4 wavevectors, with the long-ranged forces of the Born charges. A mode's diffusivity sums its couplings to the others by the heat flux, and we gave that sum's delta function a Gaussian's standard deviation of 1.7 meV, which is four spacings of the lower half of the modes. The modes have Bose–Einstein statistics, and the structure is frozen at every temperature. Anharmonicity, the long free paths of sound waves, any electrons' heat and a film's interfaces are left out.", "known_error": "It usually reads low, and it failed its check on films. For about 55 bulk oxide glasses at room temperature, it gave a median 0.8 of the measured value, and 0.65 to 1.1 for eight in ten. About a quarter of those were measured as diffusivities, which we multiplied by our own heat capacities. For 19 oxide and nitride films the median was 0.8 too, but that range was 0.5 to 1.6, and it predicted the changes between one laboratory's films no better than assuming none. In–Zn and In–Ga–Zn oxides read 0.45 to 0.75, and no oxide of Hf or Zr could be checked. Other temperatures are nearly unchecked, and the cold values can be much lower still, as Si₃N₄'s was at 100 K.", "at_300_k_w_per_m_k": 1.04, "along_x_y_and_z_at_300_k_w_per_m_k": [1.05, 1.1, 0.979], "by_temperature_w_per_m_k": {"100 K": 0.441, "150 K": 0.664, "200 K": 0.829, "250 K": 0.952, "300 K": 1.04, "400 K": 1.16, "500 K": 1.24, "600 K": 1.29}}, "dielectric_response": {"method": "Perturbation theory in r²SCAN+rVV10 by our DFT code, on a shifted 2×2×2 mesh, with the ions' part from the harmonic modes at Γ. One soft mode can dominate that part in a cell.", "known_error": "These weren't themselves checked against measurements. In 356 oxide cells both constants were a median 2% above those of a method in VASP, whose static constant erred by about 25% against measured oxides. That one was 1.6 to 1.8 times too high for five of nine films with much La or Zr, and only 0.4 to 0.6 of the four highest measured constants, those of Nb₂O₅, SrTa₂O₆, LaLuO₃ and a bismuth borate.", "electronic_dielectric_constant": 2.72, "static_dielectric_constant": 6.88, "mean_born_charges_e": {"Al": 2.84, "B": 2.27, "O": -1.75, "Zr": 4.51}}, "run_times": ["r²SCAN+rVV10 relaxation, perturbation theory with a field and Allen–Feldman sums in our DFT code (101 atoms): 385 s on 16 vCPUs (AMD EPYC)."]}